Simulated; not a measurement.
{"formula": "CuNb2O6", "space_group": "P-1", "property": "relaxed structure and formation energy", "method": {"name": "r²SCAN", "program": "dft", "known_error": "On oxides and halides in our tests, it missed measured formation enthalpies by 0.07 eV per atom and volumes by 1% on average. Its competing phases and elements may have used any of our builds. Put on one zero, their energies agreed within 0.13 meV per atom in nine of ten, but about one magnetic run in fifty ended in another state."}, "notes": ["A learned potential took the relaxation's first steps, and DFT finished it. No distortion of lower symmetry was looked for, except any that an order of spins or orbitals brings, so the crystal may be unstable against one.", "The hull is built from a list of measured and predicted phases of these elements, in the same method. Most of those were relaxed by a learned potential and then loosely by DFT, which in a few left the potential's cell as it was.", "In our tests the cohesive energies of 22 transition metals missed by 0.4 eV per atom on average, and a compound carries its elements' errors in proportion.", "A label such as O1 counts that element's sites, in the structure's order.", "The formation energy is relative to fcc Cu, bcc Nb and O₂ molecules.", "Its gap is called direct or indirect in the zone of the magnetic cell, which is twice as large as the crystal's primitive cell and folds its bands.", "r²SCAN can choose the wrong magnetic order, or give one to a crystal that really has none."], "caution": "Some of these results are doubtful; see the notes after them.", "structure": {"cell": {"a": 3.849, "b": 5.148, "c": 6.534, "alpha": 66.04, "beta": 85.95, "gamma": 71.2}, "sites": [["Cu", "1a", 0, 0, 0], ["Nb", "2i", 0.1712, 0.636, 0.6416], ["O", "2i", 0.0152, 0.9746, 0.7085], ["O", "2i", 0.2442, 0.3052, 0.8974], ["O", "2i", 0.3134, 0.3937, 0.4263]], "relaxed_in": "r²SCAN", "before_relaxation": {"source": "a calculated one from the Open Quantum Materials Database", "space_group": "P-1", "cell": {"a": 3.817, "b": 5.121, "c": 6.483, "alpha": 66.74, "beta": 87.84, "gamma": 71.07}, "sites": [["Cu", "1a", 0, 0, 0], ["Nb", "2i", 0.1777, 0.6327, 0.65], ["O", "2i", 0.0174, 0.9821, 0.7098], ["O", "2i", 0.2685, 0.2994, 0.9144], ["O", "2i", 0.3107, 0.3906, 0.4282]]}}, "values": {"formation_energy_eV_per_atom": -2.387, "energy_above_hull_meV_per_atom": 31, "cohesive_energy_eV_per_atom": 6.14, "band_gap_eV": 1.56, "gap_is_direct": false, "least_direct_gap_eV": 1.77, "density_g_per_cm3": 5.13, "volume_Å3_per_atom": 12.41, "magnetic_order": "antiferromagnetic", "kind_of_order_is_decided_in_this_method": true, "net_moment_μB_per_formula_unit": 0.0, "dimensions_of_bonding": 3, "is_polar": false, "nearest_neighbours_Å": {"Nb–O": 1.79, "Cu–O": 1.95}, "neighbours": {"Cu": "6 O (2 at 1.95, 2 at 1.96 and 2 at 2.80 Å) [CuO₄ square; 2 more O at 3.15 Å]", "Nb": "6 O at 1.79 to 2.31 Å [NbO₆ octahedron, uneven bonds, angles 74 to 109°]", "O1": "2 Nb at 1.87 and 2.31 Å and 1 Cu at 1.96 Å", "O2": "1 Nb at 1.79 Å and 2 Cu at 1.95 and 2.80 Å", "O3": "3 Nb (1 at 1.97, 1 at 2.01 and 1 at 2.17 Å)"}, "shortest_distances_of_other_pairs_Å": {"Nb–Nb": 3.28, "Cu–Nb": 3.4, "Cu–Cu": 3.85}, "lowest_mixture_of_other_formulas": [{"formula": "Nb2O5", "space_group": "C2/c", "share_of_atoms": 0.778, "formation_energy_eV_per_atom": -2.889, "structure_is_from": "the Materials Project"}, {"formula": "CuO", "space_group": "C2/c", "share_of_atoms": 0.222, "formation_energy_eV_per_atom": -0.771, "structure_is_from": "the Materials Project"}], "energy_above_that_mixture_meV_per_atom": 31}, "measured": ["Measured on CuNb2O6 (phase not stated): band gap 1.9 eV (powder, p-type, solution combustion synthesis, calcined at 600 C).", "Measured on CuNb2O6 (phase not stated): density 5.6 g/cm³.", "Measured on Nb2CuO6 (Pbcn): volume 11.26 Å³/atom (diffraction)."], "notes_on_the_results": {"notes": ["Through its 6 O, Cu shares edges with 2 Cu, and corners with 8 Nb. Through its 6 O, Nb shares edges with 3 Nb, and corners with 4 Cu and 2 Nb (Nb–O–Nb 150°).", "Another structure of this formula, a measured one (COD 1006090) in space group P2_1/c, lies 29 meV per atom below the crystal. That structure has a formation energy of −2.416 eV per atom and 11.4 Å³ per atom, and is listed with 36 atoms in its primitive cell. On its own mesh of k-points, that structure's gap is 1.3 eV in r²SCAN (a full calculation may find another magnetic order, and a gap that differs by about 1 eV).", "A non-collinear magnetic order, of which none was calculated, is likely to be lower.", "Without a U, the gap in r²SCAN of a compound with moments on an open d shell can be several times too narrow."]}, "run_times": {"relaxation_and_ground_state": ["The learned potential PET-MAD, first guess at the structure, which DFT may not use (9 atoms): 9 s on 4 vCPUs (AMD EPYC).", "r²SCAN single point, 8 runs (9 atoms): from 7 s (90 k-points, light settings) to 13 s (100 k-points, spin-polarised) on 4 vCPUs (AMD EPYC), summing to 71 s.", "r²SCAN single point, 11 runs (spin-polarised): from 6 s (18 atoms, 45 k-points, light settings) to 16 s (36 atoms, 30 k-points, light settings) on 16 vCPUs (AMD EPYC), summing to 1.9 min.", "r²SCAN relaxation (9 atoms, 100 k-points, spin-polarised, 6 steps): 11 s on 16 vCPUs (AMD EPYC).", "r²SCAN single point with band energies, 2 runs (18 atoms, 196 k-points, spin-polarised): 21 s (bands at 51 k-points) and 27 s (bands at 164 k-points) on 16 vCPUs (AMD EPYC).", "Together these used 51 vCPU-minutes."]}}